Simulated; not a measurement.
{"fragment": "Mo(PhEt)", "formula": "MoC8H10", "covered_by": "O*, 22 in the cell, or 13.2 a nm²", "abbreviations": {"PhEt": "ethylbenzene, C8H10"}, "face": "Mo(321)", "about": "Part of a network of reactions for the thermal atomic layer deposition of Mo on itself. The slab was cut from the crystal at rev-vdW-DF2's lattice (a = 3.149 Å), and is 8.2 Å thick, with its lowest 45% of atoms held. It has narrow (110) terraces, between close-packed steps. In rev-vdW-DF2's tests of this slab with Cl, CO and an adatom, a finer k-mesh than the energies' moved an energy of adsorption by up to 0.02 eV (0.9%), a wider cell (where the site was the same) by 0.010 eV (0.5%), and more held layers by 0.007 eV (0.4%), where the percentages are of those energies' mean size.", "method": "Plane-wave PAW DFT in our DFT code. rev-vdW-DF2 made the structures and vibrations, from starts that learned potentials proposed, and r²SCAN+rVV10, optB88-vdW and RPBE are single points on those structures. optB88-vdW is close kin to rev-vdW-DF2, so their agreement shows little. RPBE has no dispersion, so it binds large fragments too weakly, to the slab and to each other. A star marks what is adsorbed. Energies are electronic, with no zero-point energy unless they say so. PET-MAD ran with D3 dispersion. The slab is Mo99, with its lowest 45 atoms held, in a cell of 1.67 nm² by 27.5 Å, with a dipole correction. Its k-mesh is 2×2 shifted for structures and 2×2 shifted for energies, which are extrapolated from a Gaussian smearing of 0.2 eV. Each energy had a search for lower electronic states. rev-vdW-DF2's also tested for a magnet, and the other methods have spin only where it found one. In a bond or a structure the slab's atoms are marked (s) and the layer's (l), and z is from the slab's highest atom under the layer alone. Atoms count as bonded within 1.22 times the sum of their covalent radii plus 0.1 Å, and hollows of different stacking aren't told apart. Wavenumbers are with the slab held still, so by the reduced mass the stretch of a bond to one of its atoms is too low, by up to about half where that atom is much the lighter. The layer is held still too, so the stretch of a heavy atom's bond to one of its light atoms can be several times too low. The layer's copies are spectators, and whatever the equation names is added to them. Every structure has that same count, which stay whole on the slab but are arranged anew, and its energy is taken against the layer alone, as its own search arranged it, which needn't be the lowest way. What is added can squeeze the spectators into the rest of a small cell, which can cost more than on a wide face at this coverage. Only a metal atom that is added, bare or in a complex, may bond to spectators, and not if one of its ligands is their like. Any other bond to one counts as another species, and so as another step. Whether such a layer would form, or last at a process's temperature, isn't tested here.", "the_layer_alone_in_rev-vdW-DF2": {"copies_by_their_bonds": {"O to 3 Mo": 9, "O to 4 Mo": 7, "O to 2 Mo": 6}}, "known_errors": ["Against 9 binding energies of H, O and small molecules on Ru, Rh and Ir, derived from measurements, the mean absolute error was 0.33 eV (29% of the mean size) in rev-vdW-DF2, 0.49 (43%) in r²SCAN+rVV10, 0.33 (29%) in optB88-vdW and 0.29 (25%) in RPBE. In rev-vdW-DF2, all of them were too strong. RPBE's error is mostly that of NH₃ and two alkanes, which it binds too weakly or not at all. In rev-vdW-DF2, 7 differences between them of over 0.2 eV (0.61 on average) were 25% off, and 100% had the right sign. So rev-vdW-DF2 missed our pass mark (0.2 eV and 25%, with differences under 50% off and 85% right in sign). Trends between faces are barely tested. No measured case had a halogen, a precursor or a large ligand, or was on Mo or a compound.", "In all 26 whole reactions that were checked against tabulated enthalpies (of metal halides, carbonyls and RuO₄), all four methods put the way from the gaseous precursor to the film too far uphill, by a mean 1.6 to 1.9 eV a molecule (47% to 57% of the mean size). Their spread doesn't show this error, and how it's shared among the steps is unknown.", "That check is of clean faces. Among spectators only two values were checked, water's binding among O on Ru and CO's barrier to burning among O on Rh (with 0.44 of a layer, against the measured 0.5), and the mean absolute error was 0.18 eV (20% of the mean size) in rev-vdW-DF2, 0.33 (37%) in r²SCAN+rVV10, 0.18 (21%) in optB88-vdW and 0.27 (30%) in RPBE. These are too few for a pass.", "A lower arrangement may exist. A fragment that is no step's reactant has seldom had such a start.", "Of 161 random states and tops on covered faces, a search twice as long from another seed found one lower by over 0.1 eV for 29 (18%), by 1.12 eV at most, and only a higher one for 25. It found one for 1 of the 2 that had none.", "In 14 random cases with no spin in the narrower cells, VASP's r²SCAN+rVV10 gave the saddles' heights over their two ends within 0.008 eV of this program's on average (1.0% of their mean size), and 0.04 eV at worst."], "search": "The learned potential PET-MAD relaxed 121 starts, and then 128 changes to the lowest. Some were set aside, as it broke up (3 starts); two spectators came within bonding distance (3 starts). Another learned potential relaxed the lowest again. DFT relaxed 4 of the proposed structures.", "reaction": "Mo(solid) + 8 CH4(g) → Mo(PhEt)* + 11 H2(g)", "its_energy_eV": {"covered": {"rev-vdW-DF2": 5.53, "r²SCAN+rVV10": 6.25, "optB88-vdW": 5.42, "RPBE": 8.48, "range": "3.06 eV, 48% of their mean size (0.83 eV without RPBE)", "signs": "agree"}, "clean": {"rev-vdW-DF2": 5.24, "r²SCAN+rVV10": 5.95, "optB88-vdW": 5.37, "RPBE": 8.18}}, "rise_from_the_clean_face_eV": {"rev-vdW-DF2": 0.29, "r²SCAN+rVV10": 0.3, "optB88-vdW": 0.05, "RPBE": 0.31, "range": "0.26 eV, 109% of their mean size (0.25 eV without RPBE)", "signs": "agree"}, "in_rev-vdW-DF2": {"bonded": "Mo to 5 Mo; Mo to a spectator's O", "bonded_on_the_clean_face": "Mo to 6 Mo; C to 1 Mo (×3); H to 1 Mo; C to 2 Mo (×4)", "bonds_to_the_slab_Å": {"Mo1–Mo(s)": [2.54, 2.6, 3.01, 3.04, 3.26]}, "own_bonds_Å": {"C2–C6": 1.53, "Mo1–C9": 2.36, "C6–C9": 1.5, "Mo1–C10": 2.36, "C9–C10": 1.42, "Mo1–C12": 2.31, "C10–C12": 1.43, "Mo1–C14": 2.33, "C12–C14": 1.43, "Mo1–C16": 2.38, "C14–C16": 1.41, "Mo1–C18": 2.36, "C9–C18": 1.43, "C16–C18": 1.41}, "bader_charge_e": 0.71, "bader_charges_e": {"Mo1": 0.74, "C2": 0.04, "C6": 0.06, "C9": -0.09, "C10": -0.12, "C12": -0.18, "C14": -0.11, "C16": -0.07, "C18": -0.1}, "work_function_eV": {"the_layer_alone": 6.22, "with_it": 5.09}, "wavenumbers_cm-1": "33 62 66 88 94 142 178 188 215 225 300 308 360 380 404 468 550 594 651 747 783 795 847 878 898 950 952 968 989 1005 1042 1069 1114 1142 1184 1229 1293 1295 1350 1364 1385 1421 1430 1447 1453 1465 1489 2899 2951 2959 3019 3022 3032 3070 3094 3108 3122", "to_the_nearest_spectators_Å": ["Mo1–O(l) 2.12", "H13–O(l) 2.97", "H11–O(l) 3.02"], "structure_Å": "Mo1 0.00 0.00 0.56; C2 2.88 0.77 4.34; H3 2.24 1.55 4.78; H4 3.93 1.07 4.46; H5 2.71 -0.16 4.89; C6 2.55 0.59 2.85; H7 2.75 1.53 2.30; H8 3.23 -0.18 2.42; C9 1.12 0.17 2.62; C10 0.77 -1.19 2.45; H11 1.54 -1.97 2.52; C12 -0.58 -1.56 2.16; H13 -0.85 -2.62 2.11; C14 -1.61 -0.56 2.14; H15 -2.65 -0.85 1.94; C16 -1.27 0.78 2.41; H17 -2.04 1.55 2.37; C18 0.08 1.15 2.62; H19 0.34 2.20 2.71; Mo(s) 0.50 0.24 -1.98; Mo(s) -1.75 -1.13 -1.96; Mo(s) -1.58 1.92 -1.15; Mo(s) 2.75 -0.83 -0.44; Mo(s) 0.42 -2.34 -0.33; O(l) 1.70 0.91 -0.33; O(l) -3.32 -3.87 1.03; O(l) 3.52 -2.51 0.30"}, "notes": ["Some of the clean face's values are from a cell of another width.", "Mo(PhEt)* is bound differently on the clean face (Mo to 6 Mo; C to 1 Mo (×3); H to 1 Mo; C to 2 Mo (×4)), so the two faces' values are of unlike states."], "doubts": ["Some of these results are doubtful; see the notes after them."], "notes_on_the_results": {"doubts": ["Mo(PhEt)* on the clean face has a ring that lies on the slab, and holds its Mo by only one carbon, so it's well on the way to splitting."]}, "run_times": ["a search for a fragment's layers with the learned potential PET-MAD (139 atoms): 3,742 s on 16 vCPUs (AMD EPYC).", "anneals by molecular dynamics, and relaxations with a learned potential, and not DFT (121 atoms): 157 s on one shared H100.", "relaxations with a learned potential, and not DFT, 2 runs (121 to 140 atoms): 1 to 2 s each on one shared H100.", "rev-vdW-DF2 relaxation of a slab in our DFT code, 8 runs (121 to 140 atoms): 163 to 2,772 s each on 16 vCPUs (AMD EPYC, Intel Xeon).", "rev-vdW-DF2 single point on a slab in our DFT code, with a search for lower electronic states, 4 runs (121 to 140 atoms): 74 to 1,057 s each on 16 vCPUs (AMD EPYC, Intel Xeon).", "a search for a fragment's poses with the learned potential PET-MAD (118 atoms): 1,025 s on 16 vCPUs (AMD EPYC).", "a search for a fragment's poses among spectators with the learned potential PET-MAD (140 atoms): 1,584 s on 16 vCPUs (AMD EPYC).", "r²SCAN+rVV10 single point on a slab in our DFT code, with a search for lower electronic states, 2 runs (121 to 140 atoms): 249 to 431 s each on 16 vCPUs (AMD EPYC).", "optB88-vdW single point on a slab in our DFT code, with a search for lower electronic states, 2 runs (121 to 140 atoms): 192 to 291 s each on 16 vCPUs (Intel Xeon).", "RPBE single point on a slab in our DFT code, with a search for lower electronic states, 2 runs (121 to 140 atoms): 77 to 169 s each on 16 vCPUs (AMD EPYC, Intel Xeon).", "rev-vdW-DF2 force constants of an adsorbate by finite differences in our DFT code, 4 runs (140 atoms): 1,101 to 1,968 s each on 16 vCPUs (AMD EPYC, Intel Xeon)."]}